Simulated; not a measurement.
{"formula": "Ba3PbCl4F4", "space_group": "P4mm", "property": "relaxed structure and formation energy", "method": {"name": "r²SCAN", "program": "dft", "known_error": "On oxides and halides in our tests, it missed measured formation enthalpies by 0.07 eV per atom and volumes by 1% on average. Its competing phases and elements may have used any of our builds. Put on one zero, their energies agreed within 0.13 meV per atom in nine of ten, but about one magnetic run in fifty ended in another state."}, "notes": ["A learned potential took the relaxation's first steps, and DFT finished it. No distortion of lower symmetry was looked for, except any that an order of spins or orbitals brings, so the crystal may be unstable against one.", "The values with spin–orbit coupling rest on a further run, with no atom moved. All the others leave it out. In our tests on four compounds of Pb, formation energies lay 0.12 eV per atom below measured enthalpies on average without the coupling, and 0.03 below with it.", "The hull is built from a list of measured and predicted phases of these elements, in the same method. Most of those were relaxed by a learned potential and then loosely by DFT, which in a few left the potential's cell as it was.", "Without spin–orbit coupling, which lowers free atoms of Tl, Pb, Bi and Po, the cohesive energy is too high.", "A label such as Ba1 counts that element's sites, in the structure's order.", "The formation energy is relative to bcc Ba, fcc Pb, Cl₂ molecules and F₂ molecules.", "Our list of phases has no other structure of this formula, so none was compared.", "Without spin–orbit coupling, the gap in r²SCAN of a halide of Tl or Pb is typically about 10% too narrow.", "With spin–orbit coupling a gap in r²SCAN is usually too narrow, so it needn't be nearer the real one than the gap without."], "structure": {"cell": {"a": 4.34, "c": 14.426}, "sites": [["Ba", "1a", 0, 0, 0], ["Ba", "1a", 0, 0, 0.4894], ["Ba", "1b", 0.5, 0.5, 0.6989], ["Pb", "1b", 0.5, 0.5, 0.1991], ["Cl", "1a", 0, 0, 0.2676], ["Cl", "1a", 0, 0, 0.7752], ["Cl", "1b", 0.5, 0.5, 0.4143], ["Cl", "1b", 0.5, 0.5, 0.9255], ["F", "2c", 0.5, 0, 0.1039], ["F", "2c", 0.5, 0, 0.5947]], "relaxed_in": "r²SCAN", "before_relaxation": {"source": "a calculated one, made by putting other elements into a structure from the Materials Project or the Crystallography Open Database and relaxing it with the learned potential PET-OMat", "space_group": "P4mm", "cell": {"a": 4.394, "c": 14.602}, "sites": [["Ba", "1a", 0, 0, 0], ["Ba", "1a", 0, 0, 0.4881], ["Ba", "1b", 0.5, 0.5, 0.699], ["Pb", "1b", 0.5, 0.5, 0.2], ["Cl", "1a", 0, 0, 0.2688], ["Cl", "1a", 0, 0, 0.7759], ["Cl", "1b", 0.5, 0.5, 0.412], ["Cl", "1b", 0.5, 0.5, 0.9246], ["F", "2c", 0.5, 0, 0.1044], ["F", "2c", 0.5, 0, 0.5935]]}}, "values": {"formation_energy_eV_per_atom": -3.228, "energy_above_hull_meV_per_atom": 9, "cohesive_energy_eV_per_atom": 4.7, "band_gap_eV": 4.9, "gap_is_direct": false, "least_direct_gap_eV": 5.0, "density_g_per_cm3": 5.12, "volume_Å3_per_atom": 22.64, "magnetic_order": "none", "formation_energy_with_spin_orbit_eV_per_atom": -3.197, "band_gap_with_spin_orbit_eV": 4.26, "least_direct_gap_with_spin_orbit_eV": 4.28, "dimensions_of_bonding": 3, "is_polar": true, "nearest_neighbours_Å": {"Pb–F": 2.57, "Ba–F": 2.64, "Pb–Cl": 3.1, "Ba–Cl": 3.2}, "neighbours": {"Ba1, Ba2 and Ba3": "4 F at 2.64 to 2.65 Å and 5 Cl at 3.20 to 3.27 Å [more Cl from 3.86 Å]", "Pb": "4 F at 2.57 Å and 5 Cl (1 at 3.10 and 4 at 3.22 Å)", "Cl1": "1 Ba at 3.20 Å and 4 Pb at 3.22 Å", "Cl2 and Cl4": "5 Ba at 3.24 to 3.27 Å", "Cl3": "1 Pb at 3.10 Å and 4 Ba at 3.25 Å", "F1": "2 Pb at 2.57 Å and 2 Ba at 2.64 Å", "F2": "4 Ba (2 at 2.64 and 2 at 2.65 Å)"}, "lowest_mixture_of_other_formulas": [{"formula": "BaClF", "space_group": "P4/nmm", "share_of_atoms": 0.75, "formation_energy_eV_per_atom": -3.637, "structure_is_from": "the Materials Project"}, {"formula": "PbClF", "space_group": "P4/nmm", "share_of_atoms": 0.25, "formation_energy_eV_per_atom": -2.035, "structure_is_from": "the Materials Project"}], "energy_above_that_mixture_meV_per_atom": 9}, "notes_on_the_results": {"notes": ["Through their 5 Cl and 4 F, Ba1 and Ba2 each share faces with 4 Ba, edges with 4 Ba and 4 Pb, and corners with 4 Ba. Through its 5 Cl and 4 F, Ba3 shares faces with 4 Ba, edges with 8 Ba, and corners with 4 Ba. Through its 5 Cl and 4 F, Pb shares faces with 4 Pb, edges with 8 Ba, and corners with 4 Pb.", "No moments survive from a start with parallel spins.", "The band gap is indirect, from X to Z. The least direct gap lies at R."]}, "run_times": {"relaxation_and_ground_state": ["The learned potential PET-MAD, first guess at the structure, which DFT may not use (12 atoms): 23 s on 4 vCPUs (AMD EPYC).", "r²SCAN single point, 2 runs (12 atoms, 32 k-points): 12 s and 21 s (spin-polarised) on 4 vCPUs (Intel Xeon).", "r²SCAN relaxation (12 atoms, 32 k-points, 6 steps): 21 s on 4 vCPUs (Intel Xeon).", "r²SCAN relaxation (12 atoms, 144 k-points, 2 steps): 7 s on 16 vCPUs (AMD EPYC).", "r²SCAN single point with band energies, 2 runs (12 atoms, 32 k-points): 22 s (bands at 35 k-points) and 24 s (bands at 42 k-points) on 4 vCPUs (Intel Xeon).", "r²SCAN+SOC single point with band energies, 2 runs (12 atoms, 32 k-points): 7 s (bands at 8 k-points) and 10 s (with a search for the band edges over many further k-points) on 16 vCPUs (AMD EPYC).", "Together these used 15 vCPU-minutes."]}}